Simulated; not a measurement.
{"formula": "CsTa(PO4)2", "space_group": "C2/m", "property": "spin–orbit splittings at the band edges", "method": {"name": "r²SCAN with spin–orbit coupling", "program": "dft", "known_error": "In our tests on 11 semiconductors with no atom heavier than tellurium, r²SCAN's split-off energies were typically 5% under the measured ones (in Carrier and Wei, arXiv:cond-mat/0403409), while its gaps are usually too narrow, and its spin splittings have had only one test against measurement (Sakano et al., arXiv:1205.3005)."}, "notes": ["The bands, and so the gap, were made self-consistent with spin–orbit coupling, with no atom moved.", "The crystal has an inversion, which with time reversal keeps every level twofold, so no band's spins are split.", "Coordinates of k are in the reciprocal axes of the conventional cell.", "The remaining notes are on the crystal's structure and ground state.", "In a wide-gap oxide of Ti, V, Nb, Ta, Mo or W, the gap in r²SCAN is typically 0 to 15% below the measured edge of absorption, by our tests."], "values": {"r²SCAN_gap_without_the_coupling_eV": 3.98, "r²SCAN_gap_with_the_coupling_eV": 3.9, "valence_top_at": "near k = (0.83, 0, −0.33)", "conduction_bottom_at": "Γ", "valence_spin_splitting_meV": 0, "valence_spin_splitting_coefficient_α_eV_Å": 0, "conduction_spin_splitting_meV": 0, "conduction_spin_splitting_coefficient_α_eV_Å": 0}, "structure": {"cell": {"a": 8.737, "b": 5.246, "c": 8.879, "beta": 93.39}, "sites": [["Cs", "2a", 0, 0, 0], ["Ta", "2c", 0, 0, 0.5], ["P", "4i", 0.3563, 0, 0.6922], ["O", "4i", 0.2113, 0, 0.5813], ["O", "4i", 0.322, 0, 0.8531], ["O", "8j", 0.0486, 0.2636, 0.3521]], "relaxed_in": "r²SCAN", "starting_structure": "a calculated one from the Materials Project"}, "ground_state": {"method": "r²SCAN", "program": "dft", "energy_above_hull_meV_per_atom": 0, "magnetic_order": "none"}, "notes_on_the_results": {"notes": ["Without the coupling, the valence edge at the zone-boundary point k = (1, 0, −0.5) has three levels within 272 meV. With it, the second pair of levels there lies 220 meV lower than the first, and the third 276 meV lower. The closest fit to one threefold level has a split-off energy of 38 meV. That doesn't count as a value, since unrelated levels can fit so small an energy by chance.", "Without the coupling, the conduction edge isn't a threefold level that lies clear of the other bands, so it gets no split-off energy."]}, "run_times": {"this_property": ["r²SCAN+SOC single point with band energies (12 atoms, 50 k-points, with a search for the band edges over many further k-points): 11 s on 16 vCPUs (AMD EPYC)."]}}